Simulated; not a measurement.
{"reaction": "[WOF₄(H₂O)] + e⁻ ⇌ [WOF₄(H₂O)]⁻", "what": "Reduction of W(VI) with 4 × fluoride, at a net charge of 0, to W(V), with no proton", "ligand": {"name": "fluoride", "as_a_neutral_molecule": "HF", "SMILES_without_its_movable_protons,_and_with_its_donors_numbered": "[F-:1]"}, "about": "An equilibrium in water at 25 °C and infinite dilution, of the sort that decides what wet etches, cleans and polishes dissolve and keep in solution. A complex here has one central atom, and is given in its lowest form found, with whatever number of bound waters that has. Ions and ligands are crossed to fill series, so many of these species would really precipitate, polymerise or react further, or form too slowly to be seen, and none of that is considered.", "series": ["Reduction of M(VI) with 4 × fluoride, at a net charge of 0, to M(V), with no proton", "Reduction of W(VI) with 4 × L, at a net charge of 0, to W(V), with no proton", "Reduction of W(VI) with n × fluoride, at a net charge of 0, to W(V), with no proton", "Reduction of W(VI) with 4 × fluoride, at a net charge of q, to W(V), with no proton"], "method": {"solvent": "There are two models of the water, both inside a continuum. The fuller one gives each solute 12 explicit outer waters, beyond any that are bound to its centre. The other has no outer waters. The continuum has no hydrogen bonds, and hydrates small or highly charged ions too weakly, so without outer waters a reaction that neutralises charge is often too favourable by many powers of ten.", "structures": "The learned potential OrbMol-v2, with a cheap continuum and corrections from DFT, searched the number of bound waters, the donors, the protons' places, the shape and the conformation. The lowest forms were then relaxed in B3LYP-D4 by PySCF, in C-PCM water with SMD's radii, with def2-SVP on H to F, def2-TZVP on heavier atoms (less the main groups' f functions), and diffuse functions on N, chalcogens and halogens. They were ranked by their free energy in ωB97M-V, the main method, less 8 kJ/mol for each bound water, which is our estimate of its gain from outer waters. The lowest was given outer waters, as were any close second and any likely form with one or two more bound waters, which may last only among outer ones. The lowest of those was then taken, by that method and the potential's vibrations, or by DFT's own where those were in doubt. It's used in every method. The model with no outer waters uses the form from which that cluster was begun, which needn't be its own lowest. Except under its clusters, a species is described below as it is with no outer waters.", "outer_waters": "The learned potential searched about 250 arrangements of the outer waters on that form, and B3LYP-D4 relaxed the whole of the likeliest cluster in which the solute keeps its protons and ligands. Its vibrations are from one-sided differences of DFT's forces, less the potential's estimate of their anharmonic error. A solute X has the chemical potential of X(H₂O)₁₂, less that of (H₂O)₁₂ at a twelfth of the liquid's concentration. One minimum so stands for the liquid's many arrangements. Bound waters may come off as it relaxes, which leaves more than 12 outer ones, and those further ones are subtracted at water's own chemical potential. The solute's conformation isn't searched again among the waters, so it may keep an inner hydrogen bond that they would really open. A free ligand, or an ion with only water's ligands, usually has the mean of two or three independent searches. Any CCSD(T) value with outer waters is ωB97M-V's, plus what CCSD(T) changes in the reaction without them, in which each proton is for this counted as H₃O⁺ less H₂O. There is none if a species has another form among the waters.", "free_energies": "All methods share the terms for nuclear motion: a rigid rotor with B3LYP-D4's unscaled harmonic vibrations, from differences of its forces, with Grimme's free-rotor entropy for modes under about 100 cm⁻¹. Small imaginary wavenumbers, which waters' nearly free turns often give, count as real. The terms include the spin's multiplicity and the symmetry number, which for a complex and its clusters is that of its donors on the nearest ideal polyhedron, halved if it's chiral and its ligand isn't. A linear complex has the whole molecule's, if that is larger. Other forms, conformers and orbital degeneracy aren't counted. Solutes are at 1 mol/L, and water is the pure liquid.", "stand_ins": "So it searched again, with a closed-shell element standing in for the centre, for the outer waters of [WOF₄(H₂O)], and for the forms and outer waters of [WOF₄(H₂O)]⁻. DFT relaxed both results with the real element, and the second was taken if it was clearly lower or a new form.", "energies": "Final energies are single points by PySCF, in the def2-TZVPD basis with density fitting, in SMD's continuum of water at 25 °C, with SMD18's radii for Br and I and at least 2 Å for each metal. Elements past Kr have def2's scalar-relativistic core potentials, and there is no other relativity, no spin–orbit coupling and no counterpoise correction. The second continuum is C-PCM, with 1.2 times the van der Waals radii (1.32 Å for H, and at least 2.4 Å for metals) and no surface tensions. The values in a vacuum are on the same structures. There most ions with two or more negative charges don't bind their last electrons, which only the basis holds in. Open shells are unrestricted. Several fillings of the centre's open shell were tried where its levels lie close.", "water": "With outer waters, a water molecule's chemical potential is the step from (H₂O)₁₂ to (H₂O)₁₃, by the means of about 16 searches of each. Without them, it's that of one molecule in the continuum, at 55.34 mol/L.", "protons": "With outer waters, the proton's chemical potential is calculated, as the step from (H₂O)₁₂ to H⁺(H₂O)₁₂. Without them it isn't calculated: its hydration free energy is −1112.5 kJ/mol, which Tissandier and colleagues derived from measurements (as given by Kelly, Cramer and Truhlar, J. Phys. Chem. B 111, 408).", "electrons": "The electron is at the standard hydrogen electrode, with H₂ gas at 1 bar calculated in the same method.", "properties": "Charges, spins and Wiberg's bond orders are of ωB97M-V's orbitals in SMD, in intrinsic atomic orbitals that are built on the free atoms' Hartree–Fock orbitals. The frontier levels are that calculation's too, where the lowest empty one is often a diffuse state, and the dipole is about the centre of mass.", "tests": "Of 464 species that were searched again with twice the starts, 13 came out over 14 kJ/mol lower with outer waters, which is 2.5 powers of ten in a constant, and 13 as much higher. The largest fall was 25 kJ/mol. Of 925 searches of outer waters on ions that had several, 1 ended over 25 kJ/mol above their middle one, or the lower of two. Such a stray is left out, but wouldn't be noticed in a complex with a ligand, which nearly always has only one. In 189 reactions with no outer waters, ωB97M-V/def2-QZVPPD was 2.9 kJ/mol from the main method on average (4.2% of their free energies' mean size). In 189 reactions with no outer waters, ωB97M-V by Psi4 was 0.9 kJ/mol from the main method on average (1.3% of their free energies' mean size).", "runs": "The runs below include those on rival forms, whose warnings needn't apply to the forms that are used."}, "results": [{"model": "with 12 outer waters", "equation": "[WOF₄(H₂O)] + e⁻ ⇌ [WOF₄(H₂O)]⁻", "known_error": "Against 76 potentials that were measured, or follow from measured constants, ωB97M-V's values with 12 outer waters were 0.20 V off on average (34% of their mean size), with a mean error of +0.12. The other methods' average misses were: PBE0-D3(BJ) 0.19, r²SCAN-D4 0.31, CCSD(T) 0.08 (on 12). Between like-charged cases that differ only in the ion or the ligand, the 104 changes were off by 35% of their measured mean size, and 96% of the 83 of 0.2 V or more had the right sign. Within one oxidation state, the 46 changes were off by 14% of their measured mean size, and 100% of the 35 of 0.2 V or more had the right sign. The check of ωB97M-V, whose marks were 0.3 V, 50% and 85%, was passed. For the 5 with this case's charges, the mean error was +0.05, with a standard deviation of 0.33. Too few have this ion or this ligand to give an error for those.", "scatter": "Independent searches of one solute's outer waters scatter by about 6 kJ/mol, which here is a standard deviation of about 0.08 in the value.", "standard potential against the hydrogen electrode, in V": {"ωB97M-V": 0.21, "PBE0-D3(BJ)": 0.11, "r²SCAN-D4": -0.2}, "agreement": "The 3 methods differ in sign, and span 0.41, or 195% of ωB97M-V's value. They share the structures and the model of the water, whose errors aren't in that spread."}, {"model": "with no outer waters", "equation": "[WOF₄(H₂O)] + e⁻ ⇌ [WOF₄(H₂O)]⁻", "known_error": "Against 76 potentials that were measured, or follow from measured constants, ωB97M-V's values with no outer waters were 0.47 V off on average (83% of their mean size), with a mean error of +0.43. The other methods' average misses were: PBE0-D3(BJ) 0.36, r²SCAN-D4 0.27, LC-ωPBE-D3(BJ) 0.44, CCSD(T) 0.29 (on 12). Between like-charged cases that differ only in the ion or the ligand, the 104 changes were off by 29% of their measured mean size, and 99% of the 83 of 0.2 V or more had the right sign. Within one oxidation state, the 46 changes were off by 18% of their measured mean size, and 100% of the 35 of 0.2 V or more had the right sign. The check of ωB97M-V, whose marks were 0.3 V, 50% and 85%, was missed. For the 5 with this case's charges, the mean error was +0.32, with a standard deviation of 0.23. Too few have this ion or this ligand to give an error for those.", "standard potential against the hydrogen electrode, in V": {"ωB97M-V": 0.15, "PBE0-D3(BJ)": -0.11, "r²SCAN-D4": -0.4, "LC-ωPBE-D3(BJ)": 0.04}, "agreement": "The 4 methods differ in sign, and span 0.55, or 367% of ωB97M-V's value. They share the structures and the model of the water, whose errors aren't in that spread.", "in_another_continuum": {"ωB97M-V in C-PCM": 0.21}}], "free_energy's_parts_kJ_per_mol, with H₂ as the reductant": {"ωB97M-V energy in a vacuum": 1336.2, "ωB97M-V SMD solvation": -214.3, "the protons' cited hydration": -1112.5, "B3LYP-D4 nuclear motion, with spin and symmetry": -23.7, "total with no outer waters": -14.2, "ωB97M-V change to the model with outer waters": -5.7, "total with 12 outer waters": -19.9}, "species": [{"species": "[WOF₄(H₂O)]", "spin": "singlet", "coordination_number": 6, "shape": "distorted octahedral", "opposite_each_other": ["F and F", "F and F", "H₂O and O"], "bonds_to_the_centre": [{"donor": "F", "B3LYP-D4_lengths_Å": [1.881, 1.882, 1.884, 1.885], "ωB97M-V_bond_orders": [0.71, 0.71, 0.71, 0.71]}, {"donor": "O", "B3LYP-D4_lengths_Å": [1.693], "ωB97M-V_bond_orders": [1.91]}, {"donor": "H₂O", "B3LYP-D4_lengths_Å": [2.295], "ωB97M-V_bond_orders": [0.23]}], "ωB97M-V_charges_e": {"W": 2.35, "F, on average": -0.5, "O": -0.53, "H₂O": 0.16}, "most_positive_proton": {"on": "O", "ωB97M-V_charge_e": 0.449, "B3LYP-D4_bond_length_Å": 0.973}, "ωB97M-V_levels_eV": {"highest filled": -12.825, "lowest empty": -1.131}, "ωB97M-V_dipole_D": 6.41, "ωB97M-V_SMD_solvation_energy_kJ_per_mol": -59.8, "B3LYP-D4_zero_point_energy_kJ_per_mol": 95.4, "symmetry_number": 4, "searched": {"relaxations by the learned potential": 352, "constitutions ranked by DFT": 14, "forms that DFT began to relax": 5}, "B3LYP-D4_harmonic_wavenumbers_cm⁻¹": "61 133 151 169 194 210 224 280 287 296 305 362 594 614 616 633 668 1030 1585 3732 3803", "B3LYP-D4_atoms_Å": "W 0.000 0.000 0.000; F 1.234 -0.304 -1.388; F 0.197 1.851 -0.295; F 0.292 -1.773 0.566; F -0.655 0.388 1.720; O -1.454 -0.230 -0.836; O 1.965 0.311 1.146; H 2.015 0.974 1.856; H 2.804 0.369 0.656", "its_clusters_with_outer_waters": [{"hydrogen_bonds_given_to_the_outer_waters": 2, "hydrogen_bonds_taken_from_them": 2, "ωB97M-V_charge_on_them_e": 0.17, "B3LYP-D4_bonds_to_the_centre_Å": {"F": [1.88, 1.884, 1.884, 1.902], "O": [1.702], "H₂O": [2.2]}, "ωB97M-V_chemical_potential_less_that_with_no_outer_waters_kJ_per_mol": 9.1}], "the_first_cluster's_B3LYP-D4_atoms_Å": "W 0.000 0.000 0.000; F 0.442 0.659 -1.729; F -1.061 1.529 0.269; F 1.490 -1.148 -0.115; F -0.097 -0.375 1.844; O -1.215 -1.074 -0.518; O 1.569 1.405 0.637; H 1.385 2.394 0.579; H 2.532 1.253 0.292; O 4.133 3.118 -2.002; H 3.162 3.279 -2.112; H 4.486 3.948 -1.647; O -2.939 1.246 2.922; H -2.121 1.572 3.366; H -3.566 1.076 3.640; O 3.925 1.026 -0.244; H 4.128 1.802 -0.823; H 4.577 1.025 0.500; O 1.050 3.980 0.492; H 0.253 4.158 1.066; H 1.763 4.536 0.844; O 3.812 -0.515 3.559; H 3.091 0.154 3.619; H 4.097 -0.665 4.473; O -1.005 6.933 3.129; H -1.049 6.004 2.795; H -1.719 6.993 3.781; O -0.649 2.372 4.009; H -0.687 2.617 4.946; H 0.259 2.006 3.863; O -3.474 3.393 1.290; H -4.223 3.900 1.638; H -3.398 2.603 1.881; O 1.891 1.489 3.418; H 1.793 1.440 2.440; H 2.431 2.281 3.571; O 5.588 0.789 1.918; H 5.824 1.625 2.349; H 4.999 0.325 2.564; O -1.034 4.362 2.131; H -0.877 3.703 2.850; H -1.915 4.106 1.761; O 1.395 3.424 -2.217; H 1.177 3.707 -1.301; H 1.074 2.508 -2.259"}, {"species": "[WOF₄(H₂O)]⁻", "spin": "doublet", "spins_tried": ["doublet"], "ωB97M-V_⟨S²⟩": 0.754, "coordination_number": 6, "shape": "distorted octahedral", "opposite_each_other": ["F and F", "F and F", "H₂O and O"], "bonds_to_the_centre": [{"donor": "F", "B3LYP-D4_lengths_Å": [1.963, 1.964, 1.966, 1.968], "ωB97M-V_bond_orders": [0.56, 0.56, 0.56, 0.56]}, {"donor": "O", "B3LYP-D4_lengths_Å": [1.714], "ωB97M-V_bond_orders": [1.82]}, {"donor": "H₂O", "B3LYP-D4_lengths_Å": [2.383], "ωB97M-V_bond_orders": [0.19]}], "ωB97M-V_charges_e": {"W": 2.04, "F, on average": -0.62, "O": -0.68, "H₂O": 0.12}, "ωB97M-V_spin_on_the_centre": 0.92, "most_positive_proton": {"on": "O", "ωB97M-V_charge_e": 0.434, "B3LYP-D4_bond_length_Å": 0.972}, "ωB97M-V_levels_eV": {"highest filled": -7.408, "lowest empty": 0.905}, "ωB97M-V_dipole_D": 6.27, "ωB97M-V_SMD_solvation_energy_kJ_per_mol": -274.1, "B3LYP-D4_zero_point_energy_kJ_per_mol": 91.6, "symmetry_number": 4, "searched": {"relaxations by the learned potential": 352, "constitutions ranked by DFT": 10, "forms that DFT began to relax": 17}, "other_forms": [{"form": "[WOF₄]⁻", "spin": "doublet", "shape": "square pyramidal", "donors": {"F": 4, "O": 1}, "free_energy_above_it_with_no_outer_waters_kJ_per_mol": {"ωB97M-V": 12.4, "PBE0-D3(BJ)": 5.3, "r²SCAN-D4": 11.6, "LC-ωPBE-D3(BJ)": 8.9}}], "B3LYP-D4_harmonic_wavenumbers_cm⁻¹": "86 127 138 147 182 188 202 216 247 255 263 410 519 521 525 571 585 974 1574 3751 3823", "B3LYP-D4_atoms_Å": "W 0.000 0.000 0.000; F 1.593 -0.249 -1.130; F -0.991 -1.097 -1.292; F 1.209 0.282 1.521; F -1.401 -0.423 1.312; O -0.439 1.597 -0.440; O 0.613 -2.221 0.612; H 1.455 -2.307 1.088; H 0.656 -2.868 -0.111", "its_clusters_with_outer_waters": [{"hydrogen_bonds_given_to_the_outer_waters": 2, "hydrogen_bonds_taken_from_them": 5, "ωB97M-V_charge_on_them_e": -0.03, "B3LYP-D4_bonds_to_the_centre_Å": {"F": [1.972, 1.977, 1.981, 1.999], "O": [1.715], "H₂O": [2.224]}, "ωB97M-V_chemical_potential_less_that_with_no_outer_waters_kJ_per_mol": -3.7}], "the_first_cluster's_B3LYP-D4_atoms_Å": "W 0.000 0.000 0.000; F 1.124 -1.599 -0.263; F -1.076 -0.624 -1.537; F 0.763 0.157 1.822; F -1.493 1.196 0.579; O 0.950 1.189 -0.791; O -1.341 -1.436 1.042; H -1.274 -2.428 0.932; H -1.672 -1.242 1.960; O -3.678 -1.592 -1.441; H -2.729 -1.368 -1.520; H -3.711 -2.402 -0.878; O 0.402 -3.916 -1.519; H 0.713 -3.037 -1.217; H -0.120 -3.735 -2.316; O -4.182 0.395 0.342; H -4.066 -0.334 -0.325; H -3.265 0.684 0.525; O 0.596 -4.364 2.785; H 0.351 -4.956 3.513; H 0.567 -3.452 3.173; O -1.166 -4.071 0.737; H -0.552 -4.290 1.484; H -0.631 -4.139 -0.090; O 0.442 -1.809 3.787; H -0.519 -1.677 3.890; H 0.678 -1.163 3.090; O -2.215 3.157 -1.291; H -3.192 3.018 -1.303; H -1.901 2.534 -0.608; O -4.861 -0.924 2.654; H -4.681 -0.465 1.794; H -5.169 -1.810 2.409; O -4.931 2.536 -1.216; H -4.767 1.762 -0.621; H -5.456 3.155 -0.686; O -2.290 -0.913 3.503; H -3.260 -0.961 3.285; H -2.134 0.013 3.745; O -3.852 -3.823 0.203; H -4.309 -3.538 1.009; H -2.921 -3.985 0.483; O -1.109 2.191 -3.629; H -1.542 2.666 -4.353; H -1.528 2.550 -2.809"}], "run_times": ["a search by a learned potential (OrbMol-v2, with a cheap continuum), with single points by B3LYP-D4 in C-PCM water in PySCF, 2 runs (3 to 12 atoms): 18 to 127 s each on 8 vCPUs (AMD EPYC).", "relaxation of the likeliest forms by B3LYP-D4 in C-PCM water, in PySCF, 4 runs (9 to 12 atoms): 103 to 533 s each on 8 vCPUs (AMD EPYC, Intel Xeon).", "a search by a learned potential (OrbMol-v2, with a cheap continuum), with single points and forces by B3LYP-D4 in C-PCM water in PySCF, 2 runs (9 to 15 atoms): 118 to 124 s each on 8 vCPUs (AMD EPYC, Intel Xeon).", "relaxation of the likeliest forms by B3LYP-D4 in C-PCM water, in PySCF (3 atoms): 17 s on 4 vCPUs (AMD EPYC).", "vibrations by B3LYP-D4 in C-PCM water, in PySCF, 6 runs (2 to 9 atoms): 5 to 238 s each on 4 vCPUs (AMD EPYC).", "def2-TZVPD single points in PySCF, in four functionals in SMD water, and in ωB97M-V also in C-PCM and a vacuum, 8 runs (2 to 9 atoms): 5 to 223 s each on 4 vCPUs (AMD EPYC).", "a search for forms with more bound waters by a learned potential (OrbMol-v2, with a cheap continuum), with single points by B3LYP-D4 in C-PCM water in PySCF (12 atoms): 24 s on 8 vCPUs (Intel Xeon).", "a search of outer waters by a learned potential (OrbMol-v2, with a cheap continuum), 2 runs (45 atoms): 497 to 598 s each on 32 vCPUs (Intel Xeon).", "relaxation with outer waters by B3LYP-D4 in C-PCM water, in PySCF, 4 runs (45 atoms): 580 to 1,454 s each on 16 vCPUs (AMD EPYC, Intel Xeon).", "a search of outer waters by a learned potential (OrbMol-v2, with a cheap continuum), with a closed-shell stand-in for the centre, 2 runs (45 atoms): 892 to 1,168 s each on 32 vCPUs (AMD EPYC).", "vibrations with outer waters by B3LYP-D4 in C-PCM water, in PySCF, 4 runs (45 atoms): 1,319 to 1,802 s each on 32 vCPUs (AMD EPYC, Intel Xeon).", "def2-TZVPD single points in PySCF, in three functionals in SMD water, 2 runs (45 atoms): 1,050 to 1,129 s each on 16 vCPUs (AMD EPYC).", "a search by a learned potential (OrbMol-v2, with a cheap continuum and a closed-shell stand-in for the centre), with single points and forces by B3LYP-D4 in C-PCM water in PySCF (12 atoms): 169 s on 8 vCPUs (AMD EPYC).", "relaxation by B3LYP-D4 in C-PCM water, in PySCF (2 atoms): 17 s on 4 vCPUs (AMD EPYC)."]}